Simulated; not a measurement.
{"formula": "K3NaSn3Se8", "space_group": "P4/nbm", "property": "Mössbauer parameters", "of": {"nucleus": "119Sn"}, "method": {"name": "r²SCAN+rVV10", "program": "dft", "known_error": "In our tests its isomer shifts missed 27 measured ones by 0.12 mm/s on average, and its splittings were typically a quarter off, and too large for tin(II)."}, "notes": ["The parameters are for atoms at rest. Velocities are for the γ ray of 23.87 keV. The splitting has the sign of eQVzz, for the excited level's tabulated quadrupole moment Q of −132 mb (Stone, IAEA, INDC(NDS)-0833, 2021). A site's number counts its element's sites in the structure's order.", "The isomer shift is against CaSnO₃ or SnO₂, from the density at the nucleus by a straight line that is fitted to the measured shifts of 27 sites. How well it ranks similar crystals hasn't been tested.", "Spin–orbit coupling is left out, which can move the gradients at and beside Sn. In our tests it moved some heavy elements' by next to nothing, and Bi's in Bi₂Se₃ by over half.", "The remaining notes are on the crystal's structure and ground state.", "The gap in r²SCAN+rVV10 is typically 20 to 30% too narrow, by our tests."], "structure": {"origin_choice": 2, "cell": {"a": 8.1, "c": 13.712}, "sites": [["K", "2a", 0.25, 0.25, 0], ["K", "4g", 0.25, 0.25, 0.2743], ["Na", "2c", 0.75, 0.25, 0], ["Sn", "2d", 0.75, 0.25, 0.5], ["Sn", "4h", 0.75, 0.25, 0.2445], ["Se", "8m", 0.0671, 0.9329, 0.145], ["Se", "8m", 0.0837, 0.9163, 0.6232]], "relaxed_in": "r²SCAN+rVV10", "starting_structure": "a measured one from the Crystallography Open Database"}, "values": {"sites": {"Sn1": {"isomer_shift_mm_per_s": 1.63, "quadrupole_splitting_mm_per_s": 0.4, "Vzz_1e21_V_per_m2": -4.86, "asymmetry": 0, "Vzz_axis": "along c"}, "Sn2": {"isomer_shift_mm_per_s": 1.59, "quadrupole_splitting_mm_per_s": -1.16, "Vzz_1e21_V_per_m2": 12.9, "asymmetry": 0.73, "Vzz_axis": "at right angles to c"}}, "mean_isomer_shift_mm_per_s": 1.6}, "ground_state": {"method": "r²SCAN+rVV10", "program": "dft", "energy_above_hull_meV_per_atom": 0, "magnetic_order": "none"}, "notes_on_the_results": {"notes": ["By Löwdin's projections, Sn1's valence shell holds 1.27 s and 2.03 p electrons, of which the p orbital along the axis of Vzz holds 0.67 electrons, and the two across it 0.68 each on average; Sn2's valence shell holds 1.26 s and 2.08 p electrons, of which the p orbital along the axis of Vzz holds 0.66 electrons, and the two across it 0.71 each on average. These counts move charge from anions to cations, so they compare only between sites with like neighbours, and to about 0.03 electron. In our tests an imbalance of under 0.2 electron followed the gradient poorly. In a few test crystals an s electron was worth about +3.6 mm/s of shift, and a p electron −0.4."]}, "run_times": {"this_property": ["r²SCAN+rVV10 single point with electric field gradients (30 atoms, 75 k-points): 46 s on 4 vCPUs (Intel Xeon 6975P-C).", "r²SCAN+rVV10 single point (30 atoms, 75 k-points): 5 s on one H100 GPU.", "Together these used 3.1 vCPU-minutes and 5 s of an H100."]}}